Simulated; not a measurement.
{"formula": "Ba2MgCl6", "space_group": "P2_1/c", "property": "Bader charges", "method": {"name": "r²SCAN+rVV10, with Bader's analysis of the density", "program": "our DFT code", "known_error": "In our tests on over 100 crystals, our DFT code's and VASP's mean charges of an element differed by 0.01 e in the median, and by about 0.3 e at most, in perchlorates, where our DFT code's match a calculation with all the electrons."}, "notes": ["A Bader charge is not an oxidation state: in a salt it's usually smaller, and in an alloy it also counts how the atoms share the space.", "Our own script averages the atoms' charges, and gives any maximum of the density on a bond between two like atoms of a non-metal or metalloid to those atoms.", "The remaining notes are on the crystal's structure and ground state.", "The gap of a halide in r²SCAN+rVV10 is typically 25 to 35% too narrow, by our tests."], "values": {"mean_charges_e": {"Ba": 1.62, "Mg": 1.73, "Cl": -0.83}, "mean_basin_volumes_Å3": {"Ba": 25.9, "Mg": 5.4, "Cl": 31.5}}, "structure": {"cell": {"a": 6.56, "b": 7.861, "c": 11.411, "beta": 123}, "sites": [["Ba", "4e", 0.2841, 0.1001, 0.7411], ["Mg", "2a", 0, 0, 0], ["Cl", "4e", 0.1645, 0.0207, 0.2515], ["Cl", "4e", 0.209, 0.7125, 0.0471], ["Cl", "4e", 0.3605, 0.1631, 0.0426]], "relaxed_in": "r²SCAN+rVV10", "starting_structure": "a calculated one from the Alexandria database"}, "ground_state": {"method": "r²SCAN+rVV10", "program": "our DFT code", "energy_above_hull_meV_per_atom": 6, "magnetic_order": "none"}, "run_times": {"this_property": ["Our DFT code, r²SCAN+rVV10 single point with Bader charges (18 atoms, 80 k-points): 12 s on 16 vCPUs (Intel Xeon)."]}}